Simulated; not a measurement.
{"formula": "HoPt2", "space_group": "Fd-3m", "property": "electric field gradients and quadrupole couplings", "method": {"name": "r²SCAN", "program": "our DFT code", "known_error": "These runs use's own PAW data, which differ from the ground state's."}, "notes": ["The gradients are for atoms at rest. Vzz is the tensor's principal value of largest size.", "Spin–orbit coupling is left out, which can move the gradients at and beside Pt. In our tests it moved some heavy elements' by next to nothing, and Bi's in Bi₂Se₃ by over half.", "We haven't compared a gradient at Pt with measurement, so the known error doesn't cover it.", "In our tests on five metals of lanthanides with 4f in the core, each relaxed in both codes, our DFT code's and VASP's gradients at atoms other than the lanthanide and Pt differed by up to a quarter, and small ones and their asymmetries by more.", "The remaining notes are on the crystal's structure and ground state.", "A real form can lie above another if it is made at high pressure or temperature. DFT can also misrank two forms, as r²SCAN puts rutile above anatase, and hcp Co above bcc.", "Ho is calculated as trivalent, with its 4f electrons held in the core, so their moment and levels are left out. Its PAW file is pslibrary's, regenerated with an added f projector that was set by agreement with VASP.", "The ground state's values with spin–orbit coupling are our DFT code's without it, plus the changes that VASP finds in r²SCAN, since our DFT code can't add it with our PAW files that hold 4f electrons in the core."], "values": {"sites": {"Ho": {"Vzz_1e21_V_per_m2": 0.0}, "Pt": {"Vzz_1e21_V_per_m2": -24.8, "asymmetry": 0.0, "Vzz_axis": "along ⟨111⟩"}}}, "structure": {"origin_choice": 2, "cell": {"a": 7.614}, "sites": [["Ho", "8a", 0.125, 0.125, 0.125], ["Pt", "16d", 0.5, 0.5, 0.5]], "relaxed_in": "r²SCAN", "starting_structure": "a measured one from the Crystallography Open Database"}, "ground_state": {"method": "r²SCAN", "program": "our DFT code", "energy_above_hull_meV_per_atom": 61, "magnetic_order_without_4f_moments": "none"}, "notes_on_the_results": {"notes": ["Among the atoms of Pt, Vzz lies along 4 different directions.", "By Löwdin's projections in our DFT code, Pt's d orbitals hold 8.95 electrons, and dxy + dx²−y² − (dxz + dyz)/2 − dz² is +0.09, with z along the axis of Vzz. These counts move charge from anions to cations, so they compare only between sites with like neighbours, and to about 0.03 electron. A positive imbalance makes Vzz more positive, but uneven p orbitals, which aren't counted, often outweigh it.", "The gradient at Pt is what is left of large parts that cancel.", "The remaining notes are on the crystal's structure and ground state.", "The crystal lies 61 meV per atom above another structure of this formula, one built by analogy in space group Cmcm."]}, "run_times": {"this_property": ["Our DFT code, r²SCAN single point with electric field gradients (6 atoms, 15×15×15 k-mesh): 36 s on 4 vCPUs (Intel Xeon).", "Our DFT code, r²SCAN single point with electric field gradients on a coarser k-mesh as a check (6 atoms, 12×12×12 k-mesh): 22 s on 4 vCPUs (Intel Xeon).", "Our DFT code, r²SCAN single point (6 atoms, 9×9×9 k-mesh): 8 s on 4 vCPUs (AMD EPYC).", "Together these used 4.4 vCPU-minutes."]}}